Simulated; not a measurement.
{"material": "amorphous SiO₂/largely crystalline HfO₂ with an oxide layer of 75% Ba and 25% W", "family": "dipole layers between amorphous silica and largely crystalline hafnia", "design": {"dopant": "W", "codopant": "Ba", "share": 75}, "added_cations_1e14_per_cm2": {"Ba": 5.44, "W": 1.81}, "method": "Learned potentials made this structure. NEP89 quenched the two films, and PET-MAD relaxed them, and then, with every mass set to 25 u, melted the middle of the stack at 5000 K, held it at 3200 K for 4.5 ps, cooled it to 1400 K in 9 ps and then to 100 K, and relaxed it. r²SCAN at 500 eV (PAW, Γ point, dipole correction) then relaxed it for up to 12 steps, towards 0.12 eV/Å. Atoms tagged 0 stayed where the potentials put them, and those tagged 2 moved as one body. The undoped stacks' and crystalline oxides' values were calculated beforehand in the DFT code, with the same PAW files. A threshold shift is the vacuum step of a blank, which is the same stack with a layer of HfO₂, less this stack's.", "check_against_measurements": "This method missed its check: for six elements, differences between mean shifts were 0.32 V off, where 0.25 was allowed and predicting no change gives 0.44. That supports a large change's direction, and not its size. The other quantities are unchecked. No measured shift was compared for Ba. No measured shift was compared for W.", "limits": "There is no silicon channel, gate metal or fixed charge, and the layer was put at the interface by hand. The potentials have no explicit long-range electrostatics. PET-MAD's energies favour large dipoles more than r²SCAN's do, so it probably exaggerates differences between layers. The slab's free faces can set its gap. The melt's height is fixed by an assumed volume for each oxide, which the added thickness mostly repeats.", "note": "This is one small glass. Its step scatters from glass to glass by 0.6 to 1.2 V, depending on the layer, so only the mean of many is a prediction. A state's shares are as the DFT code divides it among the atoms, and another division would give other shares.", "zero_of_the_shifts": "The blank only adds HfO₂ to HfO₂, which should shift nothing, yet its vacuum step lies 0.26 ± 0.05 V from that of the stack with no layer, for an unknown cause. So the zero of these shifts is unsure by about that much, and those from the blank were mostly more negative than the measured ones.", "threshold_shift_of_all_cells_V": {"mean": -1.109, "standard_error": 0.077, "cells": 126, "mean_from_the_stack_with_no_layer": -0.844}, "r2SCAN": {"vacuum_step_hafnia_less_silica_eV": -1.399, "slab_gap_eV": 3.062, "highest_filled_state_shares": {"O": 0.94, "Si": 0.0, "Hf": 0.04, "Ba": 0.02, "W": 0.0}, "lowest_empty_state_shares": {"O": 0.4, "Si": 0.0, "Hf": 0.08, "Ba": 0.01, "W": 0.51}, "threshold_shift_V": 0.254, "largest_force_left_eV_per_angstrom": 0.779, "dopants": {"Ba": {"effective_coordination_number": 5.23, "oxygen_bond_angstrom": 2.659, "share_of_its_oxygens_on_Si": 0.59, "share_of_its_oxygens_on_Hf": 0.48}, "W": {"effective_coordination_number": 4.49, "oxygen_bond_angstrom": 1.835, "share_of_its_oxygens_on_Si": 0.0, "share_of_its_oxygens_on_Hf": 0.7}}, "Si_O_Si_bridges": 42, "oxygens_on_one_Si": 12, "O_O_bonds": 0}, "structure_from_the_learned_potentials": {"cell_angstrom": [10.5, 10.5, 30.0], "elements": "O O O O O O O O O Si O O Si Si O Si Si Si O O O O O O O Si O O O O O Si O O O O O O O O O O Si Si Si O Si O O O Si O O O Si Si O O Si Si Si O Si O Si Si O O Si O Si Si O Hf O O Hf Hf Hf O O Hf Hf O O O O Hf O O O O Hf Hf Hf Hf Hf O O O O Hf Hf O O O Hf O Hf O O O Hf Hf O O Hf O O Hf O Hf O O O Hf Hf O O O O O O Hf O O O O O O O O O O Ba W Ba O O W O Ba O Ba O O O O Ba O O O O Ba", "tags": "01101110110101000101001000100111001000011100110111111101000100000100111121112212122111121122111111222112222212221121222222121221111122122212111111111111111111111111", "positions_angstrom": [[2.528, 2.356, 7.819], [2.34, 8.274, 10.918], [4.427, 6.259, 13.599], [9.384, 2.866, 5.546], [5.597, 2.7, 14.296], [1.689, 2.921, 12.485], [2.96, 9.677, 13.242], [5.701, 1.542, 8.204], [5.001, 2.043, 10.77], [3.224, 7.703, 9.633], [9.777, 0.232, 5.816], [8.37, 6.259, 12.178], [1.121, 2.605, 8.593], [1.771, 9.22, 12.209], [4.651, 5.591, 5.276], [5.046, 5.304, 8.43], [5.757, 1.38, 6.591], [8.757, 9.527, 9.741], [10.267, 6.33, 7.631], [9.777, 2.357, 11.751], [6.161, 8.542, 7.934], [0.676, 4.146, 8.436], [4.442, 8.669, 15.058], [8.3, 8.687, 6.264], [2.06, 7.514, 8.417], [2.782, 2.344, 6.2], [5.342, 0.186, 13.408], [6.246, 7.569, 5.491], [6.214, 5.723, 7.399], [6.807, 7.057, 10.087], [9.197, 8.071, 10.325], [8.342, 6.692, 10.638], [2.756, 3.814, 5.512], [6.211, 10.37, 6.117], [7.552, 2.313, 10.033], [10.495, 1.789, 7.751], [9.468, 9.701, 8.27], [2.093, 6.323, 6.107], [4.251, 1.66, 5.978], [4.518, 8.73, 9.79], [1.278, 2.057, 10.062], [7.125, 9.623, 9.92], [6.706, 8.83, 6.437], [8.045, 3.649, 6.132], [4.12, 10.095, 14.286], [7.323, 0.734, 15.032], [3.29, 5.213, 6.095], [2.553, 6.822, 15.489], [9.114, 0.232, 10.754], [4.193, 6.317, 9.528], [6.439, 1.335, 13.848], [5.65, 4.061, 9.276], [5.844, 7.913, 18.225], [5.066, 6.46, 16.085], [1.117, 7.121, 7.146], [8.396, 1.631, 11.239], [1.428, 1.684, 5.551], [7.371, 4.934, 5.304], [9.78, 4.975, 8.398], [0.872, 1.864, 11.625], [6.162, 5.963, 5.793], [6.855, 2.518, 6.156], [9.676, 9.382, 6.699], [8.59, 4.231, 7.572], [10.389, 1.69, 6.12], [6.097, 8.444, 9.514], [3.717, 4.89, 7.625], [0.492, 8.458, 6.454], [4.053, 7.068, 14.909], [9.123, 5.48, 9.807], [5.939, 2.43, 9.574], [5.804, 6.506, 17.501], [3.602, 9.044, 24.724], [3.622, 3.916, 18.963], [7.522, 2.392, 19.817], [2.081, 5.591, 18.764], [1.853, 2.643, 24.294], [1.853, 7.892, 24.291], [0.113, 4.184, 19.263], [7.104, 6.603, 24.66], [3.566, 0.61, 20.945], [3.602, 5.228, 23.193], [5.353, 7.891, 24.292], [9.043, 3.361, 17.705], [5.271, 5.506, 18.728], [5.499, 0.316, 18.815], [10.145, 1.632, 15.676], [0.106, 10.478, 23.193], [1.015, 3.531, 17.562], [0.2, 5.616, 20.926], [0.1, 3.794, 24.717], [5.352, 9.358, 22.904], [1.735, 1.406, 20.591], [5.498, 1.315, 20.423], [1.893, 5.298, 16.602], [8.945, 6.941, 17.314], [4.552, 2.481, 16.36], [3.712, 7.871, 20.261], [0.104, 6.604, 24.66], [3.604, 1.354, 24.666], [1.853, 4.108, 22.902], [8.83, 1.161, 20.624], [5.392, 6.832, 20.546], [8.855, 9.362, 22.9], [1.855, 1.381, 22.712], [8.856, 6.633, 22.706], [8.853, 2.641, 24.286], [0.104, 9.046, 24.718], [7.056, 3.99, 18.776], [7.1, 3.792, 24.713], [5.35, 1.379, 22.706], [7.104, 1.352, 24.657], [8.586, 6.696, 20.643], [2.133, 6.639, 20.561], [5.353, 6.63, 22.708], [0.687, 8.311, 12.954], [5.351, 2.642, 24.287], [8.852, 4.111, 22.899], [8.858, 1.382, 22.704], [0.102, 5.227, 23.192], [1.855, 6.63, 22.708], [7.103, 10.476, 23.191], [2.088, 3.295, 20.079], [3.603, 3.795, 24.719], [1.059, 8.265, 19.912], [7.102, 5.228, 23.191], [3.603, 10.477, 23.197], [0.124, 0.111, 21.103], [10.492, 5.912, 16.869], [7.1, 0.229, 21.144], [3.635, 2.103, 18.079], [7.031, 7.884, 20.774], [1.856, 9.356, 22.9], [8.854, 7.894, 24.288], [7.038, 5.342, 20.969], [3.603, 6.603, 24.663], [0.103, 1.353, 24.663], [5.35, 4.109, 22.897], [3.692, 5.395, 21.036], [7.103, 9.044, 24.717], [5.249, 3.27, 19.909], [10.256, 2.602, 20.365], [8.819, 5.309, 19.152], [0.329, 8.93, 17.234], [3.998, 3.735, 12.114], [10.086, 3.306, 16.136], [6.895, 5.437, 14.233], [9.191, 0.117, 18.905], [1.426, 0.285, 18.885], [0.136, 9.449, 18.884], [6.204, 3.058, 17.234], [3.595, 9.529, 18.017], [7.461, 1.514, 12.56], [9.529, 9.91, 14.231], [3.647, 4.251, 16.774], [7.244, 5.776, 17.19], [8.993, 4.143, 14.985], [8.43, 8.072, 15.862], [0.288, 5.603, 13.078], [1.099, 0.238, 11.915], [1.084, 4.149, 15.171], [9.14, 7.982, 19.053], [3.889, 0.645, 15.535], [7.271, 10.17, 17.265]]}, "structure_after_r2SCAN": {"cell_angstrom": [10.5, 10.5, 30.0], "elements": "O O O O O O O O O Si O O Si Si O Si Si Si O O O O O O O Si O O O O O Si O O O O O O O O O O Si Si Si O Si O O O Si O O O Si Si O O Si Si Si O Si O Si Si O O Si O Si Si O Hf O O Hf Hf Hf O O Hf Hf O O O O Hf O O O O Hf Hf Hf Hf Hf O O O O Hf Hf O O O Hf O Hf O O O Hf Hf O O Hf O O Hf O Hf O O O Hf Hf O O O O O O Hf O O O O O O O O O O Ba W Ba O O W O Ba O Ba O O O O Ba O O O O Ba", "tags": "01101110110101000101001000100111001000011100110111111101000100000100111121112212122111121122111111222112222212221121222222121221111122122212111111111111111111111111", "positions_angstrom": [[2.528, 2.356, 7.819], [2.374, 8.071, 10.889], [5.036, 5.985, 13.056], [9.384, 2.866, 5.546], [5.552, 2.479, 14.035], [1.9, 2.431, 12.548], [3.091, 9.598, 13.0], [5.701, 1.542, 8.204], [5.204, 2.0, 10.825], [3.257, 7.646, 9.589], [9.777, 0.232, 5.816], [8.474, 6.234, 12.176], [1.121, 2.605, 8.593], [1.858, 9.1, 12.086], [4.651, 5.591, 5.276], [5.046, 5.304, 8.43], [5.757, 1.38, 6.591], [8.756, 9.494, 9.718], [10.267, 6.33, 7.631], [9.904, 2.286, 11.663], [6.161, 8.542, 7.934], [0.676, 4.146, 8.436], [4.75, 8.332, 14.529], [8.3, 8.687, 6.264], [2.06, 7.514, 8.417], [2.782, 2.344, 6.2], [5.538, -0.075, 13.015], [6.246, 7.569, 5.491], [6.214, 5.723, 7.399], [6.835, 7.054, 10.086], [9.21, 8.071, 10.352], [8.367, 6.673, 10.65], [2.756, 3.814, 5.512], [6.211, 10.37, 6.117], [7.658, 2.35, 9.962], [10.495, 1.789, 7.751], [9.468, 9.701, 8.27], [2.093, 6.323, 6.107], [4.251, 1.66, 5.978], [4.517, 8.706, 9.762], [1.367, 2.059, 10.034], [7.133, 9.614, 9.912], [6.706, 8.83, 6.437], [8.045, 3.649, 6.132], [4.354, 9.818, 13.952], [7.06, 0.663, 14.972], [3.29, 5.213, 6.095], [3.045, 6.284, 14.807], [9.132, 0.198, 10.718], [4.224, 6.291, 9.512], [6.419, 1.174, 13.582], [5.655, 4.04, 9.252], [6.458, 7.661, 17.651], [5.505, 6.18, 15.614], [1.117, 7.121, 7.146], [8.498, 1.639, 11.146], [1.428, 1.684, 5.551], [7.371, 4.934, 5.304], [9.78, 4.975, 8.398], [0.97, 1.663, 11.554], [6.162, 5.963, 5.793], [6.855, 2.518, 6.156], [9.676, 9.382, 6.699], [8.59, 4.231, 7.572], [10.389, 1.69, 6.12], [6.106, 8.428, 9.516], [3.717, 4.89, 7.625], [0.492, 8.458, 6.454], [4.54, 6.714, 14.359], [9.119, 5.468, 9.793], [6.01, 2.431, 9.558], [6.4, 6.242, 16.932], [4.274, 8.785, 24.078], [4.262, 3.734, 18.558], [8.137, 2.106, 19.237], [2.683, 5.338, 18.164], [2.525, 2.384, 23.647], [2.526, 7.634, 23.645], [0.722, 3.897, 18.742], [7.777, 6.344, 24.014], [4.26, 0.289, 20.335], [4.274, 4.97, 22.547], [6.025, 7.633, 23.646], [9.633, 3.075, 17.28], [5.905, 5.285, 18.197], [6.088, 0.296, 17.898], [10.412, 1.259, 15.161], [0.778, 10.22, 22.546], [1.556, 3.156, 17.056], [0.829, 5.362, 20.344], [0.773, 3.535, 24.071], [6.024, 9.1, 22.258], [2.475, 1.189, 19.902], [6.12, 1.075, 19.712], [2.531, 4.804, 16.072], [9.609, 6.636, 16.741], [5.246, 1.869, 16.221], [4.331, 7.604, 19.662], [0.776, 6.346, 24.014], [4.276, 1.095, 24.02], [2.526, 3.849, 22.256], [9.482, 0.888, 19.987], [6.039, 6.607, 19.947], [9.527, 9.104, 22.254], [2.527, 1.122, 22.066], [9.528, 6.375, 22.06], [9.525, 2.382, 23.64], [0.776, 8.787, 24.071], [7.714, 3.788, 18.295], [7.772, 3.533, 24.067], [6.022, 1.121, 22.06], [7.776, 1.094, 24.011], [9.254, 6.514, 20.025], [2.75, 6.379, 19.952], [6.025, 6.372, 22.062], [0.807, 8.25, 12.914], [6.023, 2.383, 23.641], [9.524, 3.852, 22.252], [9.531, 1.124, 22.058], [0.774, 4.969, 22.545], [2.528, 6.371, 22.062], [7.775, 10.217, 22.545], [2.647, 3.156, 19.619], [4.275, 3.536, 24.073], [1.616, 7.978, 19.448], [7.774, 4.969, 22.545], [4.275, 10.218, 22.551], [0.816, -0.14, 20.447], [11.129, 5.623, 16.202], [7.711, -0.052, 20.45], [4.115, 1.821, 17.971], [7.675, 7.655, 20.18], [2.528, 9.098, 22.254], [9.526, 7.636, 23.642], [7.723, 5.114, 20.318], [4.275, 6.344, 24.017], [0.775, 1.094, 24.017], [6.023, 3.85, 22.251], [4.346, 5.132, 20.401], [7.776, 8.785, 24.071], [5.917, 3.053, 19.471], [10.888, 2.322, 19.816], [9.495, 5.145, 18.531], [1.137, 8.56, 16.748], [3.94, 3.624, 12.05], [10.599, 2.934, 15.66], [7.156, 4.7, 13.897], [9.905, -0.106, 18.259], [2.131, -0.02, 18.273], [0.824, 9.188, 18.335], [6.802, 2.958, 16.795], [4.198, 9.105, 17.423], [7.621, 1.501, 12.517], [9.407, 9.694, 13.514], [4.227, 3.761, 16.394], [7.836, 5.561, 16.591], [9.46, 3.852, 14.64], [9.082, 7.777, 15.302], [0.417, 5.764, 13.247], [1.084, 0.007, 11.651], [1.565, 3.711, 14.706], [9.737, 7.794, 18.422], [4.211, 0.247, 15.283], [7.979, 9.742, 16.816]]}, "run_times": ["melt and quench of 2 cells with the learned potential PET-MAD, 64 runs (164 atoms): 1,806 to 5,911 s each on 4 vCPUs (AMD EPYC, Intel Xeon).", "r²SCAN relaxation, 127 runs (164 atoms): 127 to 850 s each on 16 vCPUs (AMD EPYC, Intel Xeon).", "HSE06 single point, 4 runs (164 atoms): 457 to 719 s each on 16 vCPUs (AMD EPYC)."]}